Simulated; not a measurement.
{"formula": "TaS2", "space_group": "R-3m", "property": "phonon spectrum", "method": {"name": "harmonic phonons by finite displacements in r²SCAN+rVV10", "program": "Our DFT code for the forces and phonopy 4.13 for the interpolation, with our own scripts for the force constants and sums", "known_error": "In our tests of r²SCAN, 11 of 136 crystals with a measured structure had an imaginary mode, and in 7 crystals whose lowest mode was at 20i to 73i cm⁻¹, VASP's lay within 9 cm⁻¹ of it."}, "notes": ["The force constants are from frozen waves at 8 distinct wavevectors, on a superlattice that is at least 13 Å across.", "The electrons are smeared by 0.15 eV, which weakens any anomaly that comes from the Fermi surface.", "The zone's boundary is listed only where a wave doubles the cell.", "In a metal an imaginary mode can depend on the functional: in our test on a compound without moments, one of about 70i cm⁻¹ in r²SCAN was a real 75 in PBEsol.", "The k-points can move a metal's low modes far: in our tests a denser mesh raised one by half in one metal, and made a large imaginary one real in another.", "The dispersion's lines are in the reciprocal axes of the conventional cell, and run from Γ up to the wave that doubles the primitive cell. A point with * is interpolated, which is least sure for the lowest branches, and can make a real mode imaginary.", "A negative frequency is an imaginary one.", "Wavevectors q are in the reciprocal axes of the conventional cell.", "The values leave out spin–orbit coupling."], "caution": "Some of these results are doubtful; see the notes after them.", "structure": {"cell": {"a": 3.364, "c": 18.243}, "sites": [["Ta", "3a", 0, 0, 0], ["S", "6c", 0, 0, 0.25]], "relaxed_in": "r²SCAN+rVV10", "starting_structure": "a calculated one from the Materials Project"}, "values": {"has_imaginary_modes": true, "most_imaginary_frequency_cm-1": -67, "most_imaginary_at": "q = (1/4, 0, 1)", "highest_frequency_cm-1": 385, "optical_frequencies_at_gamma_cm-1": [220, 220, 269, 269, 373, 380], "frequencies_at_zone_boundary_cm-1": {"q = (0, 0, 3/2)": [19, 19, 47, 219, 219, 267, 267, 373, 385], "q = (0, 1/2, 1)": [90, 103, 118, 253, 281, 308, 319, 347, 354], "q = (1/2, 0, 1/2)": [91, 103, 117, 252, 284, 308, 324, 345, 353]}, "dispersion_cm-1": {"(ζ, 0, 0)": {"ζ = 0": [0, 0, 0, 220, 220, 269, 269, 373, 380], "ζ = 3/8*": [72, 83, 87, 241, 282, 299, 319, 340, 351], "ζ = 3/4": [-67, 55, 62, 227, 272, 281, 283, 350, 356], "ζ = 9/8*": [-39, 31, 45, 221, 234, 267, 271, 365, 375], "ζ = 3/2": [90, 103, 118, 253, 281, 308, 319, 347, 354]}, "(ζ, ζ, 0)": {"ζ = 0": [0, 0, 0, 220, 220, 269, 269, 373, 380], "ζ = 1/8*": [-55, 4, 48, 228, 258, 277, 280, 348, 364], "ζ = 1/6*": [-30, -29, 64, 240, 269, 287, 301, 339, 356], "ζ = 1/4": [-46, 78, 87, 275, 294, 297, 331, 334, 341], "ζ = 1/3*": [38, 39, 93, 293, 309, 311, 330, 331, 333], "ζ = 1/2": [90, 103, 118, 253, 281, 308, 319, 347, 354]}, "(0, 0, ζ)": {"ζ = 0": [0, 0, 0, 220, 220, 269, 269, 373, 380], "ζ = 3/8*": [7, 7, 18, 220, 220, 269, 269, 373, 381], "ζ = 3/4*": [13, 13, 33, 219, 219, 268, 268, 373, 383], "ζ = 9/8*": [17, 17, 44, 219, 219, 268, 268, 373, 384], "ζ = 3/2": [19, 19, 47, 219, 219, 267, 267, 373, 385]}}, "density_of_states": {"bin_width_cm-1": 20, "percent_of_modes": [1, 4, 4, 6, 10, 2, 0, 0, 0, 0, 0, 5, 4, 10, 13, 7, 11, 13, 3, 0], "percent_imaginary": 6.3}, "mean_frequency_cm-1": null, "zero_point_energy_meV_per_atom": null, "vibrational_entropy_J_per_K_mol_atoms": null, "isochoric_heat_capacity_J_per_K_mol_atoms": null}, "measured": ["Measured on TaS2 (2H, P63/mmc): highest zone-centre phonon 400 cm⁻¹ (Raman spectroscopy).", "Measured on TaS2 (2H, P63/mmc): highest zone-centre phonon 404 cm⁻¹ (single crystal, 300 K, Raman spectroscopy)."], "ground_state": {"method": "r²SCAN+rVV10", "program": "our DFT code", "energy_above_hull_meV_per_atom": 28, "magnetic_order": "none"}, "notes_on_the_results": {"notes": ["The imaginary modes weren't calculated again with more k-points, although too few can make one where the bands are steep.", "There are imaginary modes at 4 of the 8 wavevectors that were calculated. The lowest calculated mode is 67i cm⁻¹ at q = (1/4, 0, 1). It has 93% of its kinetic energy on Ta, and moves the atoms mostly perpendicular to c. Ta moves furthest. So the crystal, as calculated, would distort at 0 K, unless zero-point motion prevents it. Heat can make such a structure stable, which harmonic phonons can't show.", "The sums over the modes don't count as values, since they need every mode to be real. With every imaginary mode, which is 6.3% of all, taken as a real one of the same size, the sums over the zone give a mean frequency of 224 cm⁻¹, a zero-point energy of 41.6 meV per atom, and at 298 K an entropy of 31.1 and a heat capacity of 22.2 J/(K·mol of atoms). The lowest gap in the spectrum runs from 118 to 219 cm⁻¹.", "The remaining notes are on the crystal's structure and ground state.", "The crystal lies 28 meV per atom above another structure of this formula, a measured one (COD 9007815) in space group P6_3/mmc."]}, "run_times": {"this_property": ["Our DFT code, r²SCAN+rVV10 single point (3 atoms, 3,136 k-points): 12 s on 4 vCPUs (AMD EPYC).", "Our DFT code, r²SCAN+rVV10 single point, 26 runs: from 14 s (3 atoms, 3,136 k-points) to 52 s (12 atoms, 784 k-points) on 16 vCPUs (AMD EPYC), summing to 14 min.", "phonopy, phonon spectrum and thermal properties from given force constants (3 atoms): 1 s on 4 vCPUs (Intel Xeon).", "phonopy, phonon density of states from given force constants (3 atoms): 2 s on 4 vCPUs (Intel Xeon).", "phonopy, phonon dispersion from given force constants (3 atoms): 1 s on 4 vCPUs (Intel Xeon).", "Together these used 3.7 vCPU-hours."]}}